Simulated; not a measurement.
{"film": "amorphous InGaZnO₄", "defect": "one H in an oxygen vacancy", "method": "Plane-wave PAW DFT in VASP 6.6.1, with the potentials In_d, Ga_d_GW, Zn, O and H, at 450 eV, in a periodic amorphous cell of about 72 metal atoms, made self-consistent at the one k-point (¼, ¼, ¼). Each run begins with a rough one in PBEsol, which in a charged cell gives a BRMIX warning, as it starts from neutral atoms. Every run is a single point at a structure that r²SCAN relaxed in our DFT code, in a cell that a learned potential had quenched. A defect's structure is a minimum from a search about one site. It needn't be the lowest there, nor its charge the stable one. The cell has one defect for about 100 O, and a uniform background cancels any charge. Its O are matched to the perfect film's by the least movement, which also names any vacant site, and a distance from the defect is from the nearest of that site and its H. r²SCAN and LAK are meta-GGAs, and HSE06 is a screened hybrid. A quadrupole coupling, as NMR sees it, is C_Q = eQV_zz/h, where V_zz is the largest principal value in size of the electric field gradient at the nucleus, with the atoms at rest and no spin. η is that tensor's asymmetry, from 0 to 1, and near 1 the sign of C_Q means little. Q is 2.85783 for ²H, −25.58 for ¹⁷O, 772 for ¹¹⁵In, 107 for ⁷¹Ga and 122 for ⁶⁷Zn, in mb (Pyykkö, Mol. Phys. 116, 1328, 2018), the last good to 8%. The cores are frozen, so their polarisation is left out. The atoms described are any H, any hydroxyl's O, the nearest metal to any H on metal and, where electrons are trapped, the nearby metal or pair of metals whose spheres gain most s electrons in r²SCAN. Beside an H, those must also match the metals that hold the electrons in our DFT code. If that leaves no O or no metal, the most changed one is added, which is that within 4 Å whose 1s level the defect moves most, up or down. In, Ga and Zn count as bonded to O within 2.65, 2.35 and 2.5 Å, and to H within 2.45, 2.2 and 2.25, and H to O within 1.3.", "film's_making": "The film is modelled by 8 cubic, periodic and stoichiometric cells of 168 atoms, with no surface and no hydrogen of their own. A learned potential cooled each from a melt, at 10 K/ps from 1,900 to 700 K, at no pressure. r²SCAN relaxed the cells to zero pressure, though a cube keeps a shear stress of about 1 GPa, and aged them: it put a vacancy (neutral, and +2) or a proton at each O, or a hydride beside each metal atom, relaxed, undid that and relaxed again, and kept any form that was over 0.04 eV lower with no O–O or metal–metal bond. A wider search can still find lower ones. A sputtered or ALD film isn't made so, and its structure may differ.", "known_errors": "Against PySCF's r²SCAN with all electrons in 11 small molecules, the gradients at In, Ga and Zn were on average 10 to 12% too small with the usual potentials, and 2 to 4% with semicore ones, which free the next s and p shells. With either they were about 4% too small at O, and 3% too large at H. In four cells of amorphous InGaZnO₄, semicore potentials raised In's by 10%, Ga's by 9% and Zn's by 4%. No value here is corrected for that. In five defects' cells with the usual potentials, a cutoff of 600 eV or four k-points moved an element's in r²SCAN by under 1% on average. No larger cell was tried, and no second code has repeated a film.", "lab_check": "Against seven measured couplings of Zn, Ga and O in crystalline oxides and hydroxides, r²SCAN's median miss was 20%, which misses our bar of 15%, LAK's 20% and HSE06's 18%. r²SCAN's were 20 to 26% too small at three Ga, 43% at the one Zn, and up to 17% too large at three O. With semicore potentials, which we tried afterwards, its median miss was 18%. We found none at In or H, or in a film.", "series": "Quadrupole couplings: single H atoms in oxygen vacancies in amorphous InGaZnO₄", "cell": {"name": "cell 1, site 94, from a later search", "atoms_with_no_defect": "In24 Ga24 Zn24 O96", "side_Å": 12.93, "film's_density_g/cm³": 5.84}, "charge": "−1", "hydrogen_is": "H on metal", "metals_about_the_vacant_site_in_the_perfect_film": "In3", "atoms_within_4_Å_of_the_defect_or_described_below,_by_their_numbers_in_this_cell,_xyz_in_Å": "the vacant site: -1.57 -0.34 -0.57; H 167: 0.00 0.00 0.00; In 13: -1.50 1.21 0.05; In 3: 0.30 -1.53 -0.78; In 17: -3.06 -0.74 -1.58; O 72: 1.99 0.85 0.65; O 127: -1.02 0.41 2.05; O 153: 0.94 0.03 -2.22; O 139: -0.88 -2.67 -1.96; O 162: -0.26 -2.56 1.10; O 101: -0.32 2.74 0.89; In 7: 0.76 1.63 2.29; O 121: -1.35 2.35 -1.80; In 21: 2.30 1.41 -1.34; O 166: -4.48 -0.71 0.16; Zn 51: -0.62 1.14 -3.07; O 86: -2.04 -0.01 -3.65; In 2: -1.60 -1.55 2.39; O 126: -4.17 1.17 -1.92; O 165: 1.89 -2.79 -0.40; O 76: -2.86 -2.84 1.41; O 94: -3.42 2.51 0.28; O 158: 2.20 -1.56 2.24; Ga 35: 3.23 -0.30 1.39; Ga 38: -4.57 1.09 0.74; O 136: -3.67 -2.45 -2.86; Zn 65: -3.26 2.84 -1.78; Ga 42: 1.43 -3.35 1.31", "about_this_form": ["A wider search in r²SCAN has since found a lower form at this site and charge.", "In r²SCAN this form's highest filled level lies over the conduction edge or within 0.3 eV of it, so in a larger cell the band may take its electrons.", "Its H is bonded as at charge +1, and metals nearby trap the two further electrons. Except in Ga-rich films with no In, such forms nearly always lie over their site's form at +1 in HSE06, even with the Fermi level at the conduction edge."], "nuclei": [{"nucleus": "²H of atom 167", "is": "an H on metal", "neighbours_(and_how_many_O_each_metal_has)": "In at 1.74 Å (4 O), In at 1.93 Å (4 O); nearest O at 2.26 and 2.33 Å", "C_Q_MHz": {"r²SCAN": 0.08, "LAK": 0.083, "HSE06": 0.082}, "η": {"r²SCAN": 0.09, "LAK": 0.09, "HSE06": 0.1}}, {"nucleus": "¹⁷O of atom 94", "is": "the most changed O within 4 Å", "neighbours_(and_how_many_O_each_metal_has)": "Ga at 1.89 Å (4 O), Zn at 1.91 Å (3 O), Zn at 2.09 Å (4 O), In at 2.33 Å (4 O)", "from_the_defect_Å": 3.5, "in_the_perfect_film": "Ga at 1.90 Å (4 O), Zn at 1.93 Å (3 O), Zn at 2.14 Å (4 O), In at 2.19 Å (5 O)", "moved_from_there_Å": 0.04, "in_the_perfect_film_in_r²SCAN": {"C_Q_MHz": 2.37, "η": 0.29}, "C_Q_MHz": {"r²SCAN": 2.96, "LAK": 2.81, "HSE06": 3.07}, "η": {"r²SCAN": 0.23, "LAK": 0.26, "HSE06": 0.21}}, {"nucleus": "¹¹⁵In of atom 3", "is": "the nearest metal to an H on metal", "neighbours": "O at 2.02, 2.07, 2.22 and 2.22 Å; H at 1.74 Å; nearest metal Ga at 3.00 Å", "from_the_defect_Å": 1.74, "in_the_perfect_film": "O at 2.04, 2.09, 2.12, 2.15 and 2.17 Å; nearest metal Ga at 3.03 Å", "moved_from_there_Å": 0.11, "in_the_perfect_film_in_r²SCAN": {"C_Q_MHz": -161, "η": 0.74}, "C_Q_MHz": {"r²SCAN": -293, "LAK": -291, "HSE06": -307}, "η": {"r²SCAN": 0.72, "LAK": 0.72, "HSE06": 0.74}}, {"nucleus": "¹¹⁵In of atom 17", "is": "a metal with a share of the trapped electrons", "neighbours": "O at 2.23, 2.23, 2.25 and 2.41 Å; nearest metal In at 2.98 Å", "from_the_defect_Å": 1.84, "in_the_perfect_film": "O at 2.06, 2.11, 2.17, 2.18 and 2.28 Å; nearest metal Ga at 3.16 Å", "moved_from_there_Å": 0.24, "s_electrons_gained_in_r²SCAN": 0.19, "in_the_perfect_film_in_r²SCAN": {"C_Q_MHz": -173, "η": 0.79}, "C_Q_MHz": {"r²SCAN": -124, "LAK": -137, "HSE06": -137}, "η": {"r²SCAN": 0.9, "LAK": 0.82, "HSE06": 0.87}}, {"nucleus": "¹¹⁵In of atom 13", "is": "a metal with a share of the trapped electrons", "neighbours": "O at 2.10, 2.17, 2.21 and 2.33 Å; H at 1.93 Å; nearest metal In at 2.98 Å", "from_the_defect_Å": 1.68, "in_the_perfect_film": "O at 2.04, 2.05, 2.13, 2.16 and 2.19 Å; nearest metal Zn at 3.03 Å", "moved_from_there_Å": 0.37, "s_electrons_gained_in_r²SCAN": 0.05, "in_the_perfect_film_in_r²SCAN": {"C_Q_MHz": 323, "η": 0.68}, "C_Q_MHz": {"r²SCAN": 218, "LAK": 222, "HSE06": 236}, "η": {"r²SCAN": 0.85, "LAK": 0.92, "HSE06": 0.89}}], "other_atoms_within_4_Å": {"columns": "the atom (and its neighbours), its distance from the defect in Å, C_Q in MHz in the perfect film in r²SCAN, the same here in r²SCAN, LAK and HSE06, and η here in r²SCAN", "rows": ["O 72 (In2Ga) 2.26 4.20 6.64 6.35 6.91 0.48", "O 127 (In3Zn) 2.33 -2.24 -2.41 -2.30 -2.57 0.86", "O 153 (In2GaZn) 2.41 1.77 -1.46 -1.38 -1.54 0.67", "O 139 (In2Zn) 2.79 3.68 4.11 3.82 4.28 0.78", "O 162 (In2GaZn) 2.80 -1.84 -1.96 -1.87 -2.06 0.63", "O 101 (In2Zn) 2.90 3.34 3.66 3.30 3.89 0.09", "In 7 (5 O) 2.91 272 -227 -225 -239 0.82", "O 121 (InZn3) 2.96 -1.23 1.79 1.64 1.82 0.61", "In 21 (5 O) 3.02 318 313 309 330 0.45", "O 166 (In2Ga) 3.02 5.19 4.63 4.33 4.73 0.29", "Zn 51 (4 O) 3.06 23.1 27.7 28.2 28.1 0.55", "O 86 (InGaZn2) 3.13 -1.69 -2.25 -2.24 -2.35 0.60", "In 2 (5 O) 3.20 236 -195 -194 -210 0.96", "O 126 (InGaZn) 3.29 4.64 4.29 4.04 4.42 0.29", "O 165 (InGaZn) 3.39 4.49 4.28 3.97 4.50 0.68", "O 76 (InGaZn) 3.44 4.95 4.80 4.46 5.02 0.88", "O 158 (Ga3) 3.51 6.05 6.00 5.66 6.18 0.32", "Ga 35 (4 O) 3.53 14.3 14.2 14.1 14.6 0.07", "Ga 38 (4 O) 3.57 -15.9 -16.1 -16.2 -16.8 0.35", "O 136 (In2Ga) 3.75 5.92 5.87 5.51 6.04 0.66", "Zn 65 (4 O) 3.80 25.0 19.7 20.0 20.1 0.80", "Ga 42 (5 O) 3.87 -26.6 -27.4 -27.7 -28.6 0.37"]}, "run_times": ["r²SCAN ground state, with core levels and field gradients, in VASP, 2 runs (168 atoms): 577 to 623 s each on 16 vCPUs (AMD EPYC).", "LAK ground state, with core levels and field gradients, in VASP (168 atoms): 1,193 s on 16 vCPUs (Intel Xeon).", "HSE06 ground state, with core levels and field gradients, in VASP (168 atoms): 4,013 s on 16 vCPUs (Intel Xeon)."]}